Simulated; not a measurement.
{"formula": "UNpSbN2", "space_group": "I4mm", "property": "Bader charges", "method": {"name": "r²SCAN, with Bader's analysis of the density", "program": "our DFT code", "known_error": "In our tests on over 100 crystals, our DFT code's and VASP's mean charges of an element differed by 0.01 e in the median, and by about 0.3 e at most, in perchlorates, where our DFT code's match a calculation with all the electrons."}, "notes": ["A Bader charge is not an oxidation state: in a salt it's usually smaller, and in an alloy it also counts how the atoms share the space.", "Our own script averages the atoms' charges, and gives any maximum of the density on a bond between two like atoms of a non-metal or metalloid to those atoms.", "Electrons between the atoms, as in an electride, count as an atom's unless the density has a maximum there.", "The values leave out spin–orbit coupling.", "The remaining notes are on the crystal's structure and ground state.", "A partly filled 5f shell has several states in r²SCAN, and a calculation can end in one that is up to 0.1 eV per atom above the lowest, with another gap and another ranking of the magnetic orders. In our tests, r²SCAN's volumes for metals with moments on uranium, plutonium or americium ran from 6% too small to 15% too large. In our tests against measurement, r²SCAN bound U₂N₃ too strongly, by 0.12 to 0.15 eV per atom, though it had UN's formation energy right.", "The ground state's moments on uranium and neptunium are the spins alone, without the orbital moments that spin–orbit coupling brings. The real moments on uranium and neptunium, and their order, may be quite different, and in many such metals they vanish.", "DFT can miss strong correlation in the 5f bands of uranium and neptunium, so the real states at the Fermi level may be quite different.", "r²SCAN can give a metal moments that are too large, or that the real one lacks, and can choose the wrong order."], "caution": "The crystal's structure or ground state is in some doubt; see the notes after the results.", "values": {"mean_charges_e": {"U": 2.14, "Np": 1.93, "Sb": -1.1, "N": -1.49}, "mean_basin_volumes_Å3": {"U": 18.6, "Np": 18.9, "Sb": 34.2, "N": 11.8}}, "structure": {"cell": {"a": 3.888, "c": 12.604}, "sites": [["U", "2a", 0, 0, 0], ["Np", "2a", 0, 0, 0.318], ["Sb", "2a", 0, 0, 0.6627], ["N", "4b", 0, 0.5, 0.417]], "relaxed_in": "r²SCAN", "starting_structure": "a calculated one from the Alexandria database"}, "ground_state": {"method": "r²SCAN", "program": "our DFT code", "energy_above_hull_meV_per_atom": 0, "magnetic_order": "antiferromagnetic", "kind_of_order_is_decided_in_this_method": false}, "notes_on_the_results": {"notes": ["The remaining notes are on the crystal's structure and ground state.", "The magnetic order is undecided, since the states that were compared may fill their orbitals differently.", "A distortion to a lower symmetry strains the crystal by up to 0.3%, which is averaged out in the structure that is given.", "The ground state's bands, in r²SCAN, touch or overlap only slightly, and that functional can close a real gap.", "Spin–orbit coupling takes the ground state's density of states at the Fermi level from 0.10 to 0.28 per eV per atom."]}, "run_times": {"this_property": ["Our DFT code, r²SCAN single point with Bader charges (10 atoms, 486 k-points, spin-polarised): 1.9 min on 16 vCPUs (Intel Xeon)."]}}